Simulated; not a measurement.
{"formula": "InSn5Te6", "space_group": "C2/m", "property": "relaxed structure and formation energy", "method": {"name": "r²SCAN+rVV10", "program": "our DFT code"}, "notes": ["A learned potential took the relaxation's first steps, and DFT finished it. No distortion of lower symmetry was looked for, except any that an order of spins or orbitals brings, so the crystal may be unstable against one.", "The values with spin–orbit coupling rest on a further run, with no atom moved. All the others leave it out. In our tests on six compounds, our DFT code and VASP differed by 0.01 eV per atom on average in the coupling's effect on the formation energy.", "The hull is built from a list of measured and predicted phases of these elements, in the same method. Most of those were relaxed by a learned potential and then loosely by DFT, which in a few left the potential's cell as it was.", "The states at the Fermi level are averaged over about 0.1 eV.", "A label such as Sn1 counts that element's sites, in the structure's order.", "The formation energy is relative to fcc In, grey Sn and trigonal Te.", "Our list of phases has no other structure of this formula, so none was compared."], "values": {"formation_energy_eV_per_atom": -0.293, "energy_above_hull_meV_per_atom": 16, "cohesive_energy_eV_per_atom": 3.21, "band_gap_eV": 0.0, "states_at_fermi_level_per_eV_per_atom": 0.32, "unenhanced_sommerfeld_coefficient_mJ_per_K2_per_mol_of_atoms": 0.76, "density_g_per_cm3": 6.52, "volume_Å3_per_atom": 31.29, "magnetic_order": "none", "formation_energy_with_spin_orbit_eV_per_atom": -0.282, "band_gap_with_spin_orbit_eV": 0.0, "states_at_fermi_level_with_spin_orbit_per_eV_per_atom": 0.33, "dimensions_of_bonding": 3, "is_polar": false, "nearest_neighbours_Å": {"Sn–Te": 3.13, "In–Te": 3.14}, "neighbours": {"In": "6 Te (2 at 3.14 and 4 at 3.15 Å) [InTe₆ octahedron]", "Sn1": "6 Te at 3.15 Å [SnTe₆ octahedron]", "Sn2": "6 Te (2 at 3.14, 2 at 3.15 and 2 at 3.17 Å) [SnTe₆ octahedron]", "Sn3": "6 Te (2 at 3.13, 2 at 3.15 and 2 at 3.18 Å) [SnTe₆ octahedron]", "Te1": "5 Sn (2 at 3.14, 1 at 3.15 and 2 at 3.18 Å) and 1 In at 3.14 Å", "Te2": "5 Sn (1 at 3.13, 3 at 3.15 and 1 at 3.17 Å) and 1 In at 3.15 Å"}, "lowest_mixture_of_other_formulas": [{"formula": "SnTe", "space_group": "Fm-3m", "share_of_atoms": 0.833, "formation_energy_eV_per_atom": -0.283, "structure_is_from": "the Materials Project"}, {"formula": "InTe", "space_group": "R3m", "share_of_atoms": 0.167, "formation_energy_eV_per_atom": -0.439, "structure_is_by_analogy": true}], "energy_above_that_mixture_meV_per_atom": 16}, "structure": {"cell": {"a": 7.705, "b": 13.36, "c": 7.73, "beta": 109.3}, "sites": [["In", "2a", 0, 0, 0], ["Sn", "2d", 0, 0.5, 0.5], ["Sn", "4g", 0, 0.3347, 0], ["Sn", "4h", 0, 0.1691, 0.5], ["Te", "4i", 0.2496, 0, 0.7502], ["Te", "8j", 0.2501, 0.3332, 0.7498]], "relaxed_in": "r²SCAN+rVV10", "before_relaxation": {"source": "a calculated one from the Alexandria database", "space_group": "C2/m", "cell": {"a": 7.828, "b": 13.579, "c": 7.782, "beta": 109.66}, "sites": [["In", "2a", 0, 0, 0], ["Sn", "2d", 0, 0.5, 0.5], ["Sn", "4g", 0, 0.3345, 0], ["Sn", "4h", 0, 0.1687, 0.5], ["Te", "4i", 0.2519, 0, 0.7506], ["Te", "8j", 0.249, 0.3327, 0.7486]]}}, "notes_on_the_results": {"notes": ["Through its 6 Te, In shares edges with 12 Sn, and corners with 6 Sn. Through their 6 Te, Sn1 and Sn3 each share edges with 2 In and 10 Sn, and corners with 2 In and 4 Sn (Sn–Te–Sn 179 to 180°). Through its 6 Te, Sn2 shares edges with 3 In and 9 Sn, and corners with 6 Sn (Sn–Te–Sn 179 to 180°).", "The relaxed crystal is itself among the listed phases, one from Alexandria.", "No moments survive from a start with parallel spins."], "on_the_method": {"known_error": "On compounds with a large volume per atom in our tests, it missed measured formation enthalpies by 0.06 eV per atom and volumes by 1.7% on average. Its competing phases and elements may have used any of our builds. Put on one zero, their energies agreed within 0.13 meV per atom in nine of ten, but about one magnetic run in fifty ended in another state."}}, "run_times": {"relaxation_and_ground_state": ["The learned potential PET-MAD, first guess at the structure, which DFT may not use (12 atoms): 11 s on 4 vCPUs (AMD EPYC).", "Our DFT code, r²SCAN+rVV10 single point (12 atoms, 3×3×3 k-mesh, spin-polarised): 17 s on 4 vCPUs (AMD EPYC).", "Our DFT code, r²SCAN+rVV10 single point, 3 runs (12 atoms): from 7 s (100 k-points, light settings) to 16 s (294 k-points) on 16 vCPUs (AMD EPYC), summing to 34 s.", "Our DFT code, r²SCAN+rVV10 relaxation (12 atoms, 108 k-points, 5 steps): 17 s on 16 vCPUs (AMD EPYC).", "Our DFT code, r²SCAN+rVV10 single point with band energies (12 atoms, 5×5×5 k-mesh, bands at 186 k-points): 20 s on 16 vCPUs (AMD EPYC).", "Our DFT code, r²SCAN+rVV10 single point with density of states (12 atoms, 4×4×4 k-mesh, 8×8×8 k-mesh for the density of states): 15 s on 16 vCPUs (AMD EPYC).", "Our DFT code, r²SCAN+rVV10+SOC single point with density of states (12 atoms, 4×4×4 k-mesh, 8×8×8 k-mesh for the density of states): 67 s on 16 vCPUs (AMD EPYC).", "Together these used 43 vCPU-minutes."]}}